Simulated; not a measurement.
{"formula": "Li2MgPt2O6", "space_group": "C2/m", "property": "Bader charges", "method": {"name": "r²SCAN, with Bader's analysis of the density", "program": "our DFT code", "known_error": "In our tests on over 100 crystals, our DFT code's and VASP's mean charges of an element differed by 0.01 e in the median, and by about 0.3 e at most, in perchlorates, where our DFT code's match a calculation with all the electrons."}, "notes": ["A Bader charge is not an oxidation state: in a salt it's usually smaller, and in an alloy it also counts how the atoms share the space.", "Our own script averages the atoms' charges, and gives any maximum of the density on a bond between two like atoms of a non-metal or metalloid to those atoms.", "The values leave out spin–orbit coupling.", "The remaining notes are on the crystal's structure and ground state.", "In our tests on compounds of Rh, Ir, Pd, Pt or Au with oxygen or a halogen, the gap in r²SCAN was typically 30 to 50% narrower than HSE06's, which may itself be too wide."], "values": {"mean_charges_e": {"Li": 0.92, "Mg": 1.75, "Pt": 1.52, "O": -1.1}, "mean_basin_volumes_Å3": {"Li": 3.2, "Mg": 4.6, "Pt": 12.6, "O": 13.2}}, "structure": {"cell": {"a": 5.235, "b": 9.162, "c": 5.158, "beta": 110.84}, "sites": [["Li", "4g", 0, 0.1713, 0], ["Mg", "2c", 0, 0, 0.5], ["Pt", "4h", 0, 0.3356, 0.5], ["O", "4i", 0.2526, 0, 0.2824], ["O", "8j", 0.2454, 0.1755, 0.7208]], "relaxed_in": "r²SCAN", "starting_structure": "a calculated one from the Alexandria database"}, "ground_state": {"method": "r²SCAN", "program": "our DFT code", "energy_above_hull_meV_per_atom": 38, "magnetic_order": "none"}, "run_times": {"this_property": ["Our DFT code, r²SCAN single point with Bader charges (11 atoms, 7×7×7 k-mesh): 31 s on 4 vCPUs (Intel Xeon)."]}}